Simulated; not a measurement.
{"guest": "Nb", "face": "NiSi(111)", "about": "Nb in place of Ni, from the face inwards. That bears on whether it gathers at the face of a growing film of NiSi, or is buried in it. The face was cut from the crystal with a = 5.16, b = 3.36, c = 5.60 Å, with Ni and Si outermost.", "method": "Plane-wave PAW DFT in VASP 6.6.1, with its usual datasets at 450 eV. rev-vdW-DF2 made the structures, from the proposals of the learned potential PET-MAD. RPBE, BEEF-vdW and r²SCAN+rVV10 are single points on those, with all lengths scaled to each one's own lattice. The face is an ideal one, in a small cell with no other defect, and energies are electronic unless they say otherwise. The slab is Ni36Si40, 10.7 Å thick with its lowest 26 atoms held, in a cell of 0.77 nm² by 24.3 Å. Its k-mesh is 2×3 shifted for structures and 4×5 shifted for energies, which are extrapolated from a Gaussian smearing of 0.2 eV, and have a dipole correction. The slab's runs have no spin, and each state was tested for a magnet from one start in rev-vdW-DF2. As the clean slab relaxed, an atom moved by 0.33 Å from the ideal cut. Against rev-vdW-DF2's, lengths are +1.0% in RPBE, +0.5% in BEEF-vdW, -0.8% in r²SCAN+rVV10. The guest is counted from solid Nb, and the atom that it replaces from ferromagnetic solid Ni, which needn't be in equilibrium with this compound.", "search": "One Ni atom was replaced in each of 4 of its planes. At each site, PET-MAD relaxed 32 starts up to 1.5 Å off the site, and DFT the lowest one or two that stayed within 2.4 Å of it and left the other atoms on theirs. Any structure in which whole planes of the film had slid was set aside, even if lower, since these values are for the unfaulted film. The guest may be lower between the atoms, on top of the face, or where a neighbour has filled the site, none of which is sought here, and nor is any barrier.", "known_errors": ["Our check against measurements, mostly quoted ones, had only lone atoms in pure metals, with no halogen and only two on a lattice site. It added the interstitials' zero-point energies. For the deepest H's energy against the enthalpy of solution in the bulk, in 14 cases (H), rev-vdW-DF2 was off by a mean 0.11 eV (24% of their mean size), and by 21% in the changes between them, which met our mark. The first figure is 42% in RPBE, 52% in BEEF-vdW and 23% in r²SCAN+rVV10. For the face's state against the deepest, beside the enthalpy of segregation, in 15 cases (C, S, Si and H), rev-vdW-DF2 was off by a mean 0.29 eV (23% of their mean size), and by 56% in the changes between them, which missed our mark. The first figure is 25% in RPBE, 25% in BEEF-vdW and 30% in r²SCAN+rVV10. Those on a lattice site were off by 0.70 eV (50%) and 0.75 eV (79%), against measurements that we had marked beforehand as weak.", "In random samples, the differences between a case's states and tops moved by a mean 0.01 eV (1% of their mean size) and at most 0.10 eV, in 174 cases, with two more k-points each way in rev-vdW-DF2. Lone atoms' formation energies then moved by a mean 0.01 eV (1% of their mean size) and at most 0.14 eV, in 171 cases. The Bader charges' grid wasn't tested.", "Our DFT code, a second code with its own datasets, differed on the energies between states and tops by a mean 0.02 eV (1% of their mean size) and at most 0.14 eV, in 122 cases, and in r²SCAN+rVV10 by a mean 0.02 eV (1% of their mean size) and at most 0.15 eV, in 122 cases. It didn't repeat the formation energies.", "On lattice sites, a larger slab moved those differences in rev-vdW-DF2 by a mean 0.11 eV (13% of their mean size) and at most 0.53 eV, in 18 cases, and the formation energies by a mean 0.09 eV (5% of their mean size) and at most 0.59 eV, in 20 cases.", "Between the atoms, a larger slab moved those differences in rev-vdW-DF2 by a mean 0.08 eV (4% of their mean size) and at most 0.37 eV, in 9 cases, and the formation energies by a mean 0.05 eV (4% of their mean size) and at most 0.20 eV, in 9 cases.", "With three times the starts, on the same potential, 1 of 119 states and 1 of 15 tops were new or over 0.05 eV lower."], "sites": [{"site_under_the_outermost_atoms_Å": 0.3, "the_guest_lies": "beside or over the vacancy, rather than in it", "formation_energy_eV": {"rev-vdW-DF2": 0.95, "RPBE": 0.77, "BEEF-vdW": 0.75, "r²SCAN+rVV10": 0.81, "range": "0.20 eV, 24% of their mean size", "signs": "agree"}, "energy_over_that_at_4.0_Å_eV": {"rev-vdW-DF2": -0.7, "RPBE": -0.73, "BEEF-vdW": -0.78, "r²SCAN+rVV10": -0.98, "range": "0.28 eV, 35% of their mean size", "signs": "agree"}, "in_rev-vdW-DF2": {"move_off_the_site_Å": 1.31, "height_over_the_clean_face's_outermost_atoms_Å": -0.48, "nearest_neighbours_Å": {"Si": [2.46, 2.5, 2.56, 2.57, 2.9], "Ni": [2.81, 2.82, 2.91]}, "bader_charge_e": 0.84, "largest_move_of_a_film_atom_Å": 1.03, "it_and_its_neighbours_Å": "Nb 0.00 0.00 -0.48; Si 0.85 1.06 -2.54; Si -2.30 0.64 0.24; Si 2.50 0.56 -0.52; Si 1.68 -1.91 -0.10; Ni -1.53 1.02 -2.62; Ni -0.13 -2.68 -1.36; Si -0.65 -1.15 -3.06; Ni -2.40 -1.23 -1.58"}}, {"site_under_the_outermost_atoms_Å": 0.5, "outcome": "No minimum was found with the guest on that site. DFT's starts ended 2 with one of the film's atoms moved by over 1.5 Å."}, {"site_under_the_outermost_atoms_Å": 1.7, "the_guest_lies": "in the site", "formation_energy_eV": {"rev-vdW-DF2": 1.37, "RPBE": 1.24, "BEEF-vdW": 1.22, "r²SCAN+rVV10": 1.34, "range": "0.15 eV, 12% of their mean size", "signs": "agree"}, "energy_over_that_at_4.0_Å_eV": {"rev-vdW-DF2": -0.28, "RPBE": -0.26, "BEEF-vdW": -0.31, "r²SCAN+rVV10": -0.45, "range": "0.19 eV, 58% of their mean size", "signs": "agree"}, "in_rev-vdW-DF2": {"move_off_the_site_Å": 0.63, "height_over_the_clean_face's_outermost_atoms_Å": -1.13, "nearest_neighbours_Å": {"Ni": [2.53, 2.83, 2.96], "Si": [2.53, 2.54, 2.6, 2.63, 2.66, 2.73]}, "bader_charge_e": 0.85, "largest_move_of_a_film_atom_Å": 1.08, "it_and_its_neighbours_Å": "Nb 0.00 0.00 -1.13; Ni 2.21 -1.16 -1.55; Si 0.33 2.31 -0.15; Si -2.16 1.07 -0.35; Si 1.52 0.34 -3.22; Si -1.81 -1.40 -2.43; Si -0.39 -1.69 0.88; Si -1.49 1.63 -2.74; Ni -2.39 -1.22 -0.22; Ni 0.73 2.49 -2.56"}}, {"site_under_the_outermost_atoms_Å": 4.0, "the_guest_lies": "in the site", "formation_energy_eV": {"rev-vdW-DF2": 1.65, "RPBE": 1.51, "BEEF-vdW": 1.53, "r²SCAN+rVV10": 1.79, "range": "0.28 eV, 17% of their mean size", "signs": "agree"}, "in_rev-vdW-DF2": {"move_off_the_site_Å": 0.34, "height_over_the_clean_face's_outermost_atoms_Å": -3.74, "nearest_neighbours_Å": {"Si": [2.44, 2.48, 2.5, 2.52, 2.57, 2.61], "Ni": [2.69, 2.72, 2.75, 2.87]}, "bader_charge_e": 0.74, "largest_move_of_a_film_atom_Å": 0.33, "it_and_its_neighbours_Å": "Nb 0.00 0.00 -3.74; Si -1.87 -0.42 -2.24; Si 1.83 1.52 -3.04; Si 1.38 -1.83 -2.74; Si -0.60 1.31 -5.81; Si -0.80 -1.93 -5.24; Si 1.72 -1.16 -5.32; Ni -2.37 1.15 -4.25; Ni -0.03 1.39 -1.40; Ni 1.77 1.16 -5.48; Ni -0.94 -2.58 -2.90"}}], "doubts": ["Some of these results are doubtful; see the notes after them."], "notes_on_the_results": {"doubts": ["The state at 1.7 Å isn't the lowest that was found. A structure with one of the film's atoms moved by over 1.5 Å lies 0.24 eV lower, in rev-vdW-DF2 on the structures' mesh, and such structures weren't sought for themselves."]}, "run_times": ["rev-vdW-DF2 single points on a crystal at several volumes in VASP, 3 runs (1 to 8 atoms): 356 to 1,259 s each on 16 vCPUs (AMD EPYC).", "RPBE single points on a crystal at several volumes in VASP, 3 runs (1 to 8 atoms): 25 to 200 s each on 16 vCPUs (AMD EPYC, Intel Xeon).", "BEEF-vdW single points on a crystal at several volumes in VASP, 3 runs (1 to 8 atoms): 380 to 592 s each on 16 vCPUs (AMD EPYC).", "r²SCAN+rVV10 single points on a crystal at several volumes in VASP, 3 runs (1 to 8 atoms): 96 to 719 s each on 16 vCPUs (AMD EPYC).", "a search with the learned potential PET-MAD, 5 runs (76 atoms): 60 to 104 s each on 16 vCPUs (AMD EPYC).", "rev-vdW-DF2 relaxation of a slab in VASP, with the learned potential PET-MAD choosing the steps, 9 runs (76 atoms): 647 to 3,944 s each on 16 vCPUs (AMD EPYC, Intel Xeon).", "rev-vdW-DF2 single point on a slab in VASP, with Bader's charges by critic2, 4 runs (76 atoms): 939 to 1,303 s each on 16 vCPUs (AMD EPYC).", "RPBE, BEEF-vdW and r²SCAN+rVV10 single points on a slab in VASP, 4 runs (76 atoms): 3,671 to 4,138 s each on 16 vCPUs (AMD EPYC, Intel Xeon).", "rev-vdW-DF2 test for spin in VASP, 4 runs (76 atoms): 1,695 to 5,867 s each on 16 vCPUs (AMD EPYC)."]}